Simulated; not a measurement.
{"formula": "BaAgSb", "space_group": "R3m", "property": "electric field gradients and quadrupole couplings", "method": {"name": "r²SCAN+rVV10", "program": "dft", "known_error": "In our tests on 74 crystals, 83 quadrupole couplings of various elements lay typically 10% from the measured ones, and within 25% four times in five, though small ones can be far off."}, "notes": ["The gradients are for atoms at rest. Vzz is the tensor's principal value of largest size. A coupling is the size of eQVzz/h, for the isotope's tabulated quadrupole moment Q (Stone, IAEA, INDC(NDS)-0833, 2021). A site's number counts its element's sites in the structure's order.", "Spin–orbit coupling is left out, which can move the gradients at and beside Sb. In our tests it moved some heavy elements' by next to nothing, and Bi's in Bi₂Se₃ by over half.", "The remaining notes are on the crystal's structure and ground state.", "With spin–orbit coupling a gap in r²SCAN+rVV10 is usually too narrow, so it needn't be nearer the real one than the gap without."], "caution": "The crystal's structure or ground state is in some doubt; see the notes after the results.", "structure": {"cell": {"a": 4.825, "c": 28.821}, "sites": [["Ba", "3a", 0, 0, 0], ["Ba", "3a", 0, 0, 0.1615], ["Ag", "3a", 0, 0, 0.2689], ["Ag", "3a", 0, 0, 0.7489], ["Sb", "3a", 0, 0, 0.4143], ["Sb", "3a", 0, 0, 0.5854]], "relaxed_in": "r²SCAN+rVV10", "starting_structure": "a calculated one from the Alexandria database"}, "values": {"sites": {"Ba1": {"Vzz_1e21_V_per_m2": -0.68, "asymmetry": 0.02, "isotope": "137Ba", "quadrupole_coupling_size_MHz": 3.88, "highest_NQR_line_MHz": 1.94}, "Ba2": {"Vzz_1e21_V_per_m2": -5.99, "asymmetry": 0.01, "isotope": "137Ba", "quadrupole_coupling_size_MHz": 34.2, "highest_NQR_line_MHz": 17.1}, "Ag1": {"Vzz_1e21_V_per_m2": 21.6, "asymmetry": 0.0}, "Ag2": {"Vzz_1e21_V_per_m2": 18.7, "asymmetry": 0.0}, "Sb1": {"Vzz_1e21_V_per_m2": -13.2, "asymmetry": 0.0, "Vzz_axis": "along c", "isotope": "121Sb", "quadrupole_coupling_size_MHz": 174, "highest_NQR_line_MHz": 52.1}, "Sb2": {"Vzz_1e21_V_per_m2": -12.0, "asymmetry": 0.0, "Vzz_axis": "along c", "isotope": "121Sb", "quadrupole_coupling_size_MHz": 158, "highest_NQR_line_MHz": 47.4}}}, "ground_state": {"method": "r²SCAN+rVV10", "program": "dft", "energy_above_hull_meV_per_atom": 105, "magnetic_order": "none"}, "notes_on_the_results": {"notes": ["By Löwdin's projections, Sb1's p orbital along the axis of Vzz holds 1.43 electrons, and the two across it 1.31 each on average; Sb2's p orbital along the axis of Vzz holds 1.41 electrons, and the two across it 1.29 each on average. These counts move charge from anions to cations, so they compare only between sites with like neighbours, and to about 0.03 electron. In our tests an imbalance of under 0.2 electron followed the gradient poorly.", "The remaining notes are on the crystal's structure and ground state.", "The crystal's relaxation began in space group Cm with 6 atoms in the primitive cell, and ended within 0.03 Å of the higher symmetry of space group R3m.", "The crystal lies 105 meV per atom above another structure of this formula, one from the Materials Project in space group P6_3/mmc.", "In r²SCAN+rVV10, a gap as narrow as this crystal's is often half the real one, or less.", "Spin–orbit coupling takes the ground state's density of states at the Fermi level from 0.00 to 0.02 per eV per atom."]}, "run_times": {"this_property": ["r²SCAN+rVV10 single point with electric field gradients (6 atoms, 200 k-points): 18 s on 4 vCPUs (AMD EPYC).", "r²SCAN+rVV10 single point (6 atoms, 200 k-points): 24 s on 4 vCPUs (AMD EPYC).", "Together these used 2.8 vCPU-minutes."]}}